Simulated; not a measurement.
{"defect": "Nb in place of Si", "place": "2.5 Å from the electrode's outer plane at interface 1", "stack": "amorphous SiO₂ between Ru(0001) electrodes with 1.1 more O per nm²", "series": ["Nb in place of the oxide's cation, in a stack of amorphous SiO₂ between Ru(0001) electrodes with 1.1 more O per nm², by its depth", "Impurities in place of the oxide's cation at interface 1, in a stack of amorphous SiO₂ between Ru(0001) electrodes with 1.1 more O per nm², by the element", "Nb in place of the oxide's cation at the interface, for amorphous SiO₂ between electrodes, by the electrode"], "model": "The clean cell has 185 atoms and an area of 95 Å², with sides of 9.8 and 9.8 Å. It repeats the electrode and the oxide with no vacuum, so it's a shorted capacitor with two interfaces, whose outer planes of metal are 21.1 Å apart. The electrode is 5 atomic planes of hcp Ru(0001). It has r²SCAN's lattice. The oxide has 1 O atom beyond its formula for each interface. The learned potential PET-MAD melted the oxide and cooled it over 19 ps to its bulk's density, with springs that kept the electrode whole, the silica fully bonded and the layers from mixing. r²SCAN took the lowest of 2 such stacks, tried 14 local disturbances on it (none of the last round lowered it by over 0.06 eV), and relaxed its atoms and period. A later switch of two bonds lowered it by 0.7 eV, and is included. It is one model, and a real interface has many structures. A barrier comes from a straight line through the oxide's inner potentials, extended towards the metal, though in a glass they can bend. ", "method": "Plane-wave PAW DFT, with waves that fade out about a cutoff of 510 eV and end at 561, a shifted 2×2×1 k-mesh and 0.2 eV of Gaussian smearing, extrapolated to none. The meta-GGA r²SCAN relaxed all the atoms. The screened hybrid HSE06, the meta-GGA LAK and the GGA PBEsol are single points on its structures. Each functional's last run had a search for lower electronic states, and a free spin unless a note says otherwise. A hybrid gives the oxide the widest gap of these, and is the least suited to the metal. The learned potential PET-MAD relaxed 14 starts at this site. r²SCAN relaxed 3 of the resulting forms. Before r²SCAN's lowest form was chosen, another learned potential relaxed 64 distortions of the best so far, and r²SCAN relaxed 3 of the new forms that it gave. The lattice is the clean stack's. Every formation energy includes r²SCAN's step to a 4×4×1 mesh, which is −0.07 eV. The oxide's band edges are its bulk's in the same functional, lined up by the potential at its inner atoms. A glass's lie in the tails of its bands. The cell is neutral, so any charge on the defect comes from the electrodes, whose Fermi level sets it. Every value is for this cell's 10.5 × 10¹³ defects per cm², with no correction to a lone defect. Inside the oxide that density favours smaller charges, lowers a positive defect's levels and raises a negative one's. No value has vibrations or temperature.", "known_errors": "Against 10 measured barriers for electrons, in stacks with stoichiometric interfaces, HSE06 was 1.34 eV off on average (42% of their size), mostly too low. That failed our check, as it did no better between like cases than predicting no change. Against 8 measured barriers for electrons, in stacks with oxidised interfaces, HSE06 was 0.80 eV off on average (25% of their size), mostly too low. That failed our check, as it did no better between like cases than predicting no change. A defect's shift of the barrier had the measured sign in 9 of 9 cases in HSE06, as a median over sites, though 7 of those medians were under 0.1 eV. No formation energy or size of a shift was checked. Where this model's barriers differ from a real gate's, a defect inside the oxide can take another charge there, and its energy differs by about its charge times that. In r²SCAN, doubling the cell's area (at one k-point) lowered the formation energies of charged defects inside the oxide by 0.07 to 0.21 eV in HfO₂ (four cases, averaging 3.5% of their mean size) and by 0.4 to 0.5 eV in SiO₂ (three, 23%). It moved two in amorphous Al₂O₃ by −0.1 and +0.7 eV, the second of which had rebuilt the small cell's glass, and two at an interface by up to 0.06 eV. A harder search, from other random starts, agreed within 0.02 eV in 22 of 23 sampled cases, and lowered one O vacancy in a glass by 1.4 eV (23%). Both used only PET-MAD. Further starts from another learned potential lowered 5 of 50 cases by over 0.1 eV, by a median of 0.4 eV (19%) and up to 4.8, and the method says whether this case had those. No search annealed, so a lower form can still be missed, above all in a glass.", "notes": ["With a free spin HSE06 makes a false magnet of this electrode (0.32 μB on its average atom), so its values here have no spin."], "conventions": "A formation energy exchanges atoms with bcc Nb and Si. A solid element has its r²SCAN structure and no spin, and a hybrid's energy for a metal is a doubtful zero. Edges and peaks count from the Fermi level, and the near atoms' places from the defect, with z rising through the oxide from interface 1 to 2. The barrier runs from the Fermi level to the oxide's conduction edge. The bands' shift fades towards a far electrode because the two are shorted. The barrier's shift follows that of the bands back to the nearer interface, and a positive one raises the electrode's effective work function. A peak is one in the density of Kohn–Sham states on the oxide's atoms near the defect, between −5 and +2.8 eV, and isn't a charge transition level. An orbital of both spins that lay wholly on those atoms would count as two states.", "the_site_in_the_clean_stack_in_r²SCAN": [{"atom": "Si127", "bonds_angstrom": ["O 1.61", "O 1.62", "O 1.64", "O 1.65"], "bader_charge": 3.34}], "formation_energy_eV": {"HSE06": -0.04, "LAK": -0.02, "r²SCAN": 0.09, "PBEsol": 0.04}, "electron_barrier_of_the_clean_interface_eV": {"HSE06": 3.34, "LAK": 2.76, "r²SCAN": 3.07, "PBEsol": 2.79}, "shift_of_that_barrier_eV": {"HSE06": -0.23, "LAK": -0.21, "r²SCAN": -0.22, "PBEsol": -0.21}, "agreement_of_the_functionals": {"formation_energy": "within 0.05 eV of zero in some, with a spread of 0.13 eV", "shift_of_the_barrier": "the same sign in all, with a spread of 0.02 eV, or 9% of its mean size"}, "relaxed_structure": {"r²SCAN": {"bonds_angstrom": {"Nb186": {"O181": 1.8, "O139": 1.91, "O184": 1.91, "O165": 1.98}}, "new_bonds_between_host_atoms_angstrom": {"Ru73–O165": 2.2}, "largest_move_of_a_host_atom_angstrom": {"within 5 Å": 0.42, "beyond": 0.27}, "near_atoms_angstrom": {"Nb186": [0.0, 0.0, 0.0], "O181": [-0.02, -1.75, -0.43], "O139": [1.63, 0.38, 0.91], "O184": [-1.43, 0.13, 1.26], "O165": [-0.81, 1.49, -1.01], "Ru70": [0.69, 1.12, -2.49], "Ru71": [-0.08, -1.56, -2.47], "Ru74": [-1.96, 0.51, -2.52], "Si122": [2.35, 0.25, 2.35], "Si104": [-2.55, 0.82, 2.19], "O86": [1.13, 0.15, 3.42], "Ru67": [2.58, -0.83, -2.52], "O113": [-2.71, 2.39, 1.76], "Ru73": [-1.21, 3.05, -2.51], "O88": [3.4, -1.0, 2.34], "O94": [-2.03, 0.72, 3.71], "Ru75": [-2.74, -2.16, -2.52]}}}, "other_minima_without_the_electronic_search": {"r²SCAN": [{"eV_higher": 0.16, "bonded_to": "three O and two Ru"}, {"eV_higher": 0.32, "bonded_to": "four O"}, {"eV_higher": 0.36, "bonded_to": "four O"}]}, "electrons": {"HSE06": {"oxide_edges_nearest_the_defect_in_the_clean_stack_eV": {"valence": -4.13, "conduction": 3.34}, "those_edges_as_the_layer_of_defects_shifts_them_eV": {"valence": -4.3, "conduction": 3.17}, "peaks_that_it_adds_in_that_gap": [{"eV": 2.2, "state": "empty", "states_on_the_near_atoms": 1.9, "mostly_on": ["Nb186"]}, {"eV": 2.72, "state": "empty", "states_on_the_near_atoms": 1.2, "mostly_on": ["Nb186", "O181"]}], "bader_electrons_gained_by_the_electrode": 0.39, "bader_charges": {"Nb186": 2.63, "O181": -1.03, "O139": -1.46, "O184": -1.45, "O165": -1.1}, "their_changes_from_the_clean_stack": {"O181": 0.37, "O139": 0.22, "O184": 0.23, "O165": 0.28}, "shift_of_the_oxide's_bands_eV_by_distance_from_that_interface": {"6 Å": -0.18, "9 Å": -0.15, "11 Å": -0.13, "14 Å": -0.09, "17 Å": -0.06}}, "LAK": {"oxide_edges_nearest_the_defect_in_the_clean_stack_eV": {"valence": -3.46, "conduction": 2.76}, "those_edges_as_the_layer_of_defects_shifts_them_eV": {"valence": -3.62, "conduction": 2.6}, "peaks_that_it_adds_in_that_gap": [{"eV": 1.75, "state": "empty", "states_on_the_near_atoms": 1.9, "mostly_on": ["Nb186"]}, {"eV": 2.3, "state": "empty", "states_on_the_near_atoms": 1.3, "mostly_on": ["Nb186", "O181"]}], "bader_electrons_gained_by_the_electrode": 0.38, "bader_charges": {"Nb186": 2.62, "O181": -1.03, "O139": -1.47, "O184": -1.46, "O165": -1.13}, "their_changes_from_the_clean_stack": {"O181": 0.4, "O139": 0.24, "O184": 0.24, "O165": 0.29}, "spin_on_the_near_atoms_muB": 0.0, "shift_of_the_oxide's_bands_eV_by_distance_from_that_interface": {"6 Å": -0.16, "9 Å": -0.14, "11 Å": -0.12, "14 Å": -0.09, "17 Å": -0.05}}, "r²SCAN": {"oxide_edges_nearest_the_defect_in_the_clean_stack_eV": {"valence": -3.3, "conduction": 3.07}, "those_edges_as_the_layer_of_defects_shifts_them_eV": {"valence": -3.46, "conduction": 2.9}, "peaks_that_it_adds_in_that_gap": [{"eV": 1.77, "state": "empty", "states_on_the_near_atoms": 1.9, "mostly_on": ["Nb186"]}, {"eV": 2.31, "state": "empty", "states_on_the_near_atoms": 1.3, "mostly_on": ["Nb186", "O181"]}], "bader_electrons_gained_by_the_electrode": 0.38, "bader_charges": {"Nb186": 2.57, "O181": -1.01, "O139": -1.45, "O184": -1.44, "O165": -1.09}, "their_changes_from_the_clean_stack": {"O181": 0.39, "O139": 0.24, "O184": 0.24, "O165": 0.3}, "spin_on_the_near_atoms_muB": 0.0, "shift_of_the_oxide's_bands_eV_by_distance_from_that_interface": {"6 Å": -0.17, "9 Å": -0.14, "11 Å": -0.12, "14 Å": -0.09, "17 Å": -0.06}}, "PBEsol": {"oxide_edges_nearest_the_defect_in_the_clean_stack_eV": {"valence": -2.85, "conduction": 2.78}, "those_edges_as_the_layer_of_defects_shifts_them_eV": {"valence": -3.01, "conduction": 2.62}, "peaks_that_it_adds_in_that_gap": [{"eV": 1.7, "state": "empty", "states_on_the_near_atoms": 2.1, "mostly_on": ["Nb186"]}], "bader_electrons_gained_by_the_electrode": 0.34, "bader_charges": {"Nb186": 2.44, "O181": -0.95, "O139": -1.39, "O184": -1.38, "O165": -1.02}, "their_changes_from_the_clean_stack": {"O181": 0.38, "O139": 0.25, "O184": 0.25, "O165": 0.29}, "spin_on_the_near_atoms_muB": 0.0, "shift_of_the_oxide's_bands_eV_by_distance_from_that_interface": {"6 Å": -0.17, "9 Å": -0.14, "11 Å": -0.12, "14 Å": -0.09, "17 Å": -0.05}}}, "run_times": ["search of the defect's forms with the learned potential PET-MAD (185 atoms): 171 s on 16 vCPUs (AMD EPYC).", "relaxation with r²SCAN, 7 runs (185 atoms): 163 to 483 s each on 16 vCPUs (AMD EPYC, AMD EPYC 9755, Intel Xeon, Intel Xeon 6975P-C).", "single point with r²SCAN, 4 runs (185 atoms): 195 to 1,284 s each on 16 vCPUs (AMD EPYC, Intel Xeon, Intel Xeon Platinum 8259CL).", "relaxations with a learned potential, and not DFT (185 atoms): 12 s on one shared H100.", "relaxation with r²SCAN (185 atoms): 12 s on one H100.", "single point with HSE06 (185 atoms): 1,002 s on one H200.", "single point with HSE06, 2 runs (185 atoms): 45 to 47 s each on one H100.", "single point with LAK, 2 runs (185 atoms): 747 to 1,511 s each on 16 vCPUs (AMD EPYC, Intel Xeon 6975P-C).", "single point with PBEsol, 2 runs (185 atoms): 274 to 492 s each on 16 vCPUs (AMD EPYC, Intel Xeon)."]}